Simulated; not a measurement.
{"formula": "NbCoRh", "space_group": "Ima2", "property": "relaxed structure and formation energy", "method": {"name": "r²SCAN", "program": "dft", "known_error": "On magnetic metals in our tests, it missed measured formation enthalpies by 0.08 eV per atom and volumes by 2% on average. Its competing phases and elements may have used any of our builds. Put on one zero, their energies agreed within 0.13 meV per atom in nine of ten, but about one magnetic run in fifty ended in another state."}, "notes": ["A learned potential took the relaxation's first steps, and DFT finished it. No distortion of lower symmetry was looked for, except any that an order of spins or orbitals brings, so the crystal may be unstable against one.", "The hull is built from a list of measured and predicted phases of these elements, in the same method. Most of those were relaxed by a learned potential and then loosely by DFT, which in a few left the potential's cell as it was.", "In our tests the cohesive energies of 22 transition metals missed by 0.4 eV per atom on average, and a compound carries its elements' errors in proportion.", "The states at the Fermi level are averaged over about 0.1 eV.", "The formation energy is relative to bcc Nb, ferromagnetic fcc Co (lower in r²SCAN than its usual form) and fcc Rh.", "Our list of phases has no other structure of this formula, so none was compared.", "r²SCAN puts the magnetic metals Cr, Fe and Co too low in energy beside many of their compounds, so one that has been made can seem unstable, most of all where that element is among its competing phases. In our tests, the formation energies of CoSb, Co₂P, Zr₂Co, HfCo₂, FeGe, FeSi and Cr₃Si lay about 0.1 to 0.2 eV per atom above measured ones, but those of Pt's alloys with Cr or Fe (CrPt₃, FePt, FePt₃ and Fe₃Pt) lay about as far below.", "r²SCAN can give a metal moments that are too large, or that the real one lacks, and can choose the wrong order."], "structure": {"cell": {"a": 4.718, "b": 6.023, "c": 5.95}, "sites": [["Nb", "4b", 0.25, 0.1614, 0], ["Co", "4a", 0, 0, 0.342], ["Rh", "4b", 0.25, 0.6476, 0.2027]], "relaxed_in": "r²SCAN", "before_relaxation": {"source": "a calculated one from the Alexandria database", "space_group": "Ima2", "cell": {"a": 4.776, "b": 6.034, "c": 5.945}, "sites": [["Nb", "4b", 0.25, 0.1579, 0], ["Co", "4a", 0, 0, 0.346], ["Rh", "4b", 0.25, 0.6512, 0.2007]]}}, "values": {"formation_energy_eV_per_atom": -0.255, "energy_above_hull_meV_per_atom": 60, "cohesive_energy_eV_per_atom": 5.79, "band_gap_eV": 0.0, "states_at_fermi_level_per_eV_per_atom": 0.59, "unenhanced_sommerfeld_coefficient_mJ_per_K2_per_mol_of_atoms": 1.39, "density_g_per_cm3": 10.01, "volume_Å3_per_atom": 14.09, "magnetic_order": "antiferromagnetic", "kind_of_order_is_decided_in_this_method": true, "net_moment_μB_per_formula_unit": 0.0, "dimensions_of_bonding": 3, "is_polar": true, "nearest_neighbours_Å": {"Co–Co": 2.36, "Nb–Co": 2.54, "Co–Rh": 2.57}, "neighbours": {"Nb": "4 Co at 2.54 Å, 7 Rh (1 at 2.57 and 6 at 2.89 to 3.32 Å) and 4 Nb (2 at 3.06 and 2 at 3.16 Å)", "Co": "2 Co at 2.36 Å, 4 Nb at 2.54 Å and 4 Rh (2 at 2.57 and 2 at 2.61 Å)", "Rh": "4 Co (2 at 2.57 and 2 at 2.61 Å), 7 Nb (1 at 2.57 and 6 at 2.89 to 3.32 Å) and 4 Rh (2 at 2.95 and 2 at 3.22 Å)"}, "lowest_mixture_of_other_formulas": [{"formula": "NbCo", "space_group": "Pm-3m", "share_of_atoms": 0.444, "formation_energy_eV_per_atom": -0.127, "structure_is_from": "the Materials Project"}, {"formula": "NbRh3", "space_group": "P6_3/mmc", "share_of_atoms": 0.444, "formation_energy_eV_per_atom": -0.582, "structure_is_from": "the Materials Project"}, {"formula": "Co", "share_of_atoms": 0.111}], "energy_above_that_mixture_meV_per_atom": 60}, "run_times": {"relaxation_and_ground_state": ["The learned potential PET-OMat, first guess at the structure, which DFT may not use (6 atoms): 9 s on 4 vCPUs (AMD EPYC).", "r²SCAN single point, 9 runs: from 12 s (6 atoms, 96 k-points, spin-polarised) to 58 s (12 atoms, 250 k-points, spin-polarised, light settings) on 4 vCPUs (Intel Xeon), summing to 5.5 min.", "r²SCAN single point, 10 runs (spin-polarised): from 14 s (6 atoms, 1,296 k-points) to 65 s (24 atoms, 160 k-points, light settings) on 16 vCPUs, summing to 5.8 min.", "r²SCAN relaxation, 3 runs (spin-polarised): from 20 s (12 atoms, 240 k-points, 5 steps) to 43 s (6 atoms, 500 k-points, 6 steps) on 16 vCPUs, summing to 86 s.", "r²SCAN single point with band energies (12 atoms, 648 k-points, bands at 244 k-points, spin-polarised): 58 s on 16 vCPUs (AMD EPYC).", "Together these used 2.6 vCPU-hours."]}}